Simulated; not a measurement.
{"property": "capture of carriers at a defect's level", "host": "cubic BN", "formula": "BN", "space_group": "F-43m", "defect": "an interstitial B", "symbol": "B_i", "level": "(0/-1)", "series": ["Capture at the levels of B_i in cubic BN", "Capture at the (0/-1) level of B_i in cubic BN, alone and with a neighbouring defect", "Capture at the (0/-1) level of interstitials in cubic BN", "Capture at the (0/-1) level of interstitial B, in several hosts"], "method": "Every value is calculated by DFT, and not measured, in our plane-wave PAW DFT code. Each is under its method's name: the screened hybrid HSE06; DD-r²SCAN, which is r²SCAN with a share of 1/ε∞ = 0.224 of unscreened exact exchange; the middle-range hybrid HISS; or plain r²SCAN, whose gap is too narrow. The cell has 216 sites, on r²SCAN's lattice, with one mean-value k-point and smooth cutoffs centred on 480 eV (HSE06 and HISS) and 510 eV (DD-r²SCAN and r²SCAN). Each charge's start came from a search of many sites, shapes and spins in r²SCAN and HSE06. HSE06 relaxed those starts. To find two states that a downhill path joins, one charge's structure is then given the other charge and relaxed. Each method relaxed both states at those spins, and followed each along the line through the minima, with closed shells kept unpolarised. Lower electronic states were searched for at both minima's structures, and not at the other points. The points take a looser SCF tolerance than the default, which moved a test's energy by under 0.2 meV. Where the carrier leaves its orbital on the defect, the difference of the two curves is extended as a straight line. Levels have Kumagai and Oba's correction (Phys. Rev. B 89, 195205), and count from that method's own band edges. The ions beyond the cell are added, as a second vibration that a point charge displaces, to the relaxation energies, Huang–Rhys factors, light, barriers and cross-sections. Cross-sections follow Alkauskas, Yan and Van de Walle (Phys. Rev. B 90, 075202), on each method's anharmonic curves. All take HSE06's electron–phonon coupling with the bands within 26 meV of the edge, uncorrected for the cell's charge, and a point charge's Sommerfeld factor at HSE06's harmonic mean mass. That analysis is by our own code. There is no spin–orbit coupling, dispersion term, vibrational entropy or narrowing of the gap by vibrations.", "lab_check": {"result": "This kind missed most of the marks that were set before it was compared with measurements. Only its levels passed. The figures are HSE06's, mostly for Si, Ge and GaN, and no gate oxide or silicon nitride was checked.", "levels": "Passed in HSE06 and DD-r²SCAN, and missed in the other two. 55 of 57 were found, and missed by 0.13 eV on average (10% of the gap), and by up to 0.67. DD-r²SCAN's missed by 0.13, HISS's by 0.18 and r²SCAN's by 0.28. Differences within a host missed by 0.14 eV, which is 90% of their mean size, though those over 0.2 eV had the right sign in 93% of pairs. The only three in oxides (Ga₂O₃ and ZnO) were all about 0.4 eV too shallow (34 to 71% of their depth). HSE06's gaps of GaN and AlN are 8% too narrow, and the other hybrids' 5 to 16% too wide. Oxides' gaps may be further off.", "relaxation_energies": "Missed. 20 were too large by 0.17 eV on average (53% of the measured mean), as an offset and not a factor, and the other hybrids' were larger still. In GaN about 0.07 eV of that comes from how the measured ones are defined. Changes within a host were good to 28%, and those over 0.1 eV had the right sign in 96% of pairs. Ten phonon energies were 37% too low, largely as they leave out the ions beyond the cell.", "light": "Missed. All 16 energies were too low, by 0.45 eV on average (17%; DD-r²SCAN's missed by 12% and HISS's by 11%) and by up to 1.3 in ZnO, though changes over 0.2 eV within a host all had the right sign. Ten widths in GaN were within 11% on average, but their order was unreliable.", "cross_sections": "Missed badly. 30 of 44 got a value. The 16 that release under three times their relaxation energy were off by a median factor of 10, and by up to 10⁵. The other 14 were off by a median factor of about 6,000, and by up to 10¹⁰ or more, nearly all too low, as were all 7 at attractive centres.", "barriers": "Missed. The cross-sections' own had a value for only 11, which missed by 0.02 eV on average, or as much as their size. Of the 16 classical barriers on the curves, 8 were under 0.1 eV, and the rest were 0.12 to 2.3 eV. So a high barrier or a small cross-section here doesn't show that the real capture is slow."}, "known_error": "A random sample, of 69 levels of 25 defects, was repeated in HSE06 in a cell about twice as large, at one k-point. In gaps over 2 eV the levels moved by 0.3% of the gap on average, the relaxation energies by 1.5% of their mean and the barriers by 5% of theirs. In narrower gaps those were 1.3%, 7% and 27%, the last mostly in a few cases. Cross-sections typically moved under twofold, but at worst by over 10⁵ (in Ge). By the later, fuller set of those repeats, about one in nine distances between the minima, and one in seven Huang–Rhys factors, moved by 10% or more. Searching 26 crossings in all coordinates changed their barriers by about 20% of their mean, and lowered 5 by over 0.1 eV. In a small cell, VASP's HSE06 repeated 172 sums of the two relaxation energies to 0.3% of their mean in the wider gaps, and to 0.5% in the narrower. In one more it ended in another electronic state, and was 55% higher. A barrier that rests on an extended curve is rough. Searching 47 defects again, with three times the random moves, found a state that was over 0.1 eV lower at 5 of their 154 stable charges (3%), all in oxides.", "definitions": "Q is the mass-weighted distance along the straight line from the higher charge's minimum (x = 0) to the lower's (x = 1). A charge's relaxation energy is its energy at the other's structure above its own minimum. Its phonon energy is from the cell's curvature along Q about that minimum, and its Huang–Rhys factor counts the phonons in its relaxation. A barrier on the curves is the least classical energy at which the two states meet, with the carrier at its band's edge. Tunnelling or a crossing off the line can make a real activation energy far lower, and a repulsive centre's field adds to it. Marcus's is (released − λ)²/4λ, for the mean relaxation energy λ, where the two are within twofold. A capture is inverted if it releases more than the final charge's relaxation energy. Light's energies are vertical ones, between the level and that band's edge. They're given where they lie in the gap and both charges keep the carrier on the defect, and don't show that it glows. A width is at half height, for a Gaussian. It takes one vibration along the line for all those in the cell, and so is narrower than they would give wherever soft and stiff ones both take part. A cross-section is for direct capture by many phonons alone, into one final structure, and is the coefficient over √(3kT/m), with the density-of-states mass. It leaves out capture through excited or hydrogen-like states, other vibrations, Auger capture and light, so a real one can be far larger. The carrier is taken to be in its band, though many oxides trap holes by themselves. A host's atom between the sites, with an empty site beside it, has sometimes just swung aside by about 1 Å, with its bonds whole. A small v is a vacancy.", "band_gap_eV": {"HSE06": 5.79, "DD-r²SCAN": 6.68, "HISS": 6.65, "r²SCAN": 5.0}, "level_above_valence_band_eV": {"HSE06": 4.47, "DD-r²SCAN": 4.91, "HISS": 4.88, "r²SCAN": 3.95}, "distance_between_the_minima_u½Å": {"HSE06": 0.42, "DD-r²SCAN": 0.43, "HISS": 0.44, "r²SCAN": 0.41}, "longest_move_of_an_atom_Å": {"HSE06": 0.04, "DD-r²SCAN": 0.05, "HISS": 0.05, "r²SCAN": 0.04}, "part_of_each_relaxation_energy_from_ions_beyond_the_cell_eV": 0.15, "states": [{"charge": 0, "net_spin_μB": 1, "structure_in_HSE06": "One B lies 0.58 Å from a 4-fold site of N, with 1 N at 1.28 Å and 2 B at 1.55 Å. Of the host's other atoms, these have drawn apart: N–B from 1.56 to 2.33 Å and N–B from 1.56 to 2.33 Å.", "relaxation_energy_eV": {"HSE06": 0.51, "DD-r²SCAN": 0.54, "HISS": 0.56, "r²SCAN": 0.5}, "phonon_energy_meV": {"HSE06": 130, "DD-r²SCAN": 131, "HISS": 133, "r²SCAN": 129}, "Huang_Rhys_factor": {"HSE06": 3.7, "DD-r²SCAN": 3.9, "HISS": 4.0, "r²SCAN": 3.6}}, {"charge": -1, "net_spin_μB": 0, "structure_in_HSE06": "One B lies 0.59 Å from a 4-fold site of N, with 1 N at 1.32 Å and 2 B at 1.53 Å. Of the host's other atoms, these have drawn apart: N–B from 1.56 to 2.36 Å and N–B from 1.56 to 2.35 Å.", "relaxation_energy_eV": {"HSE06": 0.5, "DD-r²SCAN": 0.53, "HISS": 0.55, "r²SCAN": 0.48}, "phonon_energy_meV": {"HSE06": 130, "DD-r²SCAN": 132, "HISS": 134, "r²SCAN": 129}, "Huang_Rhys_factor": {"HSE06": 3.6, "DD-r²SCAN": 3.8, "HISS": 3.9, "r²SCAN": 3.5}}], "electron_capture": {"reaction": "B_i(0) + e⁻ → B_i(-1)", "centre": "neutral", "energy_released_eV": {"HSE06": 1.32, "DD-r²SCAN": 1.77, "HISS": 1.78, "r²SCAN": 1.04}, "Marcus's_barrier_eV": {"HSE06": 0.33, "DD-r²SCAN": 0.71, "HISS": 0.68, "r²SCAN": 0.16}, "emitted_light_eV": {"HSE06": 0.82, "DD-r²SCAN": 1.24, "HISS": 1.23, "r²SCAN": 0.56}, "its_width_at_0_K_eV": {"HSE06": 0.61, "DD-r²SCAN": 0.63, "HISS": 0.65}, "absorbed_light_that_frees_the_carrier_eV": {"HSE06": 1.83, "DD-r²SCAN": 2.31, "HISS": 2.33, "r²SCAN": 1.54}, "direct_multiphonon_cross_section_at_300_K_cm²": {"HSE06": 7.4e-19, "DD-r²SCAN": 4.3e-20, "HISS": 5.7e-20, "r²SCAN": 3e-18}, "its_range_among_the_hybrids_in_decades": 1.2, "in_HSE06": {"coupling_eV_per_u½Å": 0.0078, "coupling_taken_at": "B_i(-1)", "Sommerfeld_factor_at_300_K": 1.0, "coefficient_at_300_K_cm³_per_s": 1.4e-11, "cross_section_cm²": {"150 K": 1e-18, "450 K": 6.6e-19}, "its_activation_energy_near_300_K_eV": -0.01}}, "hole_capture": {"reaction": "B_i(-1) + h⁺ → B_i(0)", "centre": "attractive", "energy_released_eV": {"HSE06": 4.47, "DD-r²SCAN": 4.91, "HISS": 4.88, "r²SCAN": 3.95}, "barrier_on_the_curves_eV": {"HSE06": "over 2.5", "DD-r²SCAN": "over 2.5", "HISS": "over 2.5", "r²SCAN": "over 2.5"}, "Marcus's_barrier_eV": {"HSE06": "over 2.5", "DD-r²SCAN": "over 2.5", "HISS": "over 2.5", "r²SCAN": "over 2.5"}, "emitted_light_eV": {"HSE06": 3.96, "DD-r²SCAN": 4.37, "HISS": 4.32, "r²SCAN": 3.46}, "its_width_at_0_K_eV": {"HSE06": 0.63, "DD-r²SCAN": 0.65, "HISS": 0.66, "r²SCAN": 0.62}, "absorbed_light_that_frees_the_carrier_eV": {"HSE06": 4.97, "DD-r²SCAN": 5.44, "HISS": 5.42, "r²SCAN": 4.44}, "doubts_on_the_cross_section": "In HSE06 the capture releases over three times its relaxation energy, where one vibration gives far too little, and other routes usually take over. An attractive centre often captures much faster through its hydrogen-like states.", "direct_multiphonon_cross_section_at_300_K_cm²": {"HSE06": "under 1e-24", "DD-r²SCAN": "under 1e-24", "HISS": "under 1e-24", "r²SCAN": "under 1e-24"}, "in_HSE06": {"coupling_eV_per_u½Å": 0.061, "coupling_taken_at": "B_i(0)", "Sommerfeld_factor_at_300_K": 16.0}}, "agreement_between_methods": {"the_level_lies": {"in the gap's upper half": "HSE06, DD-r²SCAN, HISS and r²SCAN"}, "the_lower_barrier_on_the_curves_is": {"the electron's": "HSE06, DD-r²SCAN, HISS and r²SCAN"}, "the_electron's_capture_is": {"inverted": "HSE06, DD-r²SCAN, HISS and r²SCAN"}, "the_hole's_capture_is": {"inverted": "HSE06, DD-r²SCAN, HISS and r²SCAN"}, "range_of_λ_among_the_hybrids_as_percent_of_its_mean": 9}, "atoms_in_HSE06": {"orbital_that_takes_the_carrier": "By Löwdin's projections at x = 0.5 and one k-point, which can make like atoms differ, it has 46% on N1 (mostly p), 12% on B3 (mostly p), 12% on B2 (mostly p) and 10% on B1 (mostly p), and 2% on the half of the atoms that is furthest from the defect.", "bonds_and_near_distances_that_change_most_Å_from_0_to_-1": ["B4–N1 1.427 → 1.377", "N1–B5 1.427 → 1.377", "B1–N1 1.277 → 1.321", "N3–B5 1.602 → 1.637", "B4–N2 1.602 → 1.637", "B1–B3 1.553 → 1.529"], "columns": "atom | place at x = 0, in Å from the defect's middle | move to x = 1, in Å | moments at x = 0 and 1, in μB", "nearest_atoms": ["B1 | 0.00 0.00 0.00 | 0.00 0.01 0.00 | 0.13 0.00", "N1 | 0.00 -1.28 0.00 | -0.01 -0.03 0.01 | 0.39 0.00", "B2 | -1.03 0.54 1.03 | 0.02 0.01 -0.02 | 0.10 0.00", "B3 | 1.03 0.54 -1.03 | -0.02 0.01 0.02 | 0.10 0.00", "B4 | 0.96 -1.71 0.96 | -0.03 0.00 -0.03 | 0.02 0.00", "B5 | -0.96 -1.70 -0.96 | 0.03 0.00 0.03 | 0.02 0.00", "N2 | 1.77 -0.59 1.77 | 0.00 0.01 0.00 | 0.00 0.00", "N3 | -1.77 -0.59 -1.78 | 0.00 0.01 0.00 | 0.00 0.00"]}, "curves_in_HSE06": {"columns": "x | Q in u½Å | the cell's energy in eV above its own minimum, of B_i(0) | of B_i(-1). Brackets mark a point that the curve leaves out, as one charge's electrons are changing their state there or before it, and a dash one that wasn't obtained.", "points": ["-2.71 | -1.14 | 2.601 | 4.521", "-1.99 | -0.84 | 1.400 | 2.997", "-1.30 | -0.55 | 0.599 | 1.804", "-0.62 | -0.26 | 0.139 | 0.914", "0.00 | 0.00 | 0.000 | 0.351", "0.25 | 0.11 | 0.022 | 0.198", "0.50 | 0.21 | 0.090 | 0.089", "0.75 | 0.32 | 0.203 | 0.022", "1.00 | 0.42 | 0.361 | 0.000", "1.63 | 0.69 | 0.963 | 0.143", "2.28 | 0.96 | 1.908 | 0.606", "2.94 | 1.24 | 3.191 | 1.407", "3.61 | 1.52 | 4.881 | 2.609"]}, "host_crystal": {"primitive_cell_Å": ["1.8049 -1.8049 0.0000", "-1.8049 0.0000 -1.8049", "1.8049 1.8049 0.0000"], "supercell_matrix": [[-3, 0, 3], [-3, 0, -3], [-3, -6, -3]], "nearest_image_Å": 10.8, "means_over_directions_in_r²SCAN": {"optical_permittivity": 4.46, "static_permittivity": 6.93, "mean_longitudinal_optical_phonon_meV": 161}, "masses_of_one_band_and_valley_in_HSE06": {"electron": {"density_of_states": 0.41, "harmonic_mean": 0.37}, "hole": {"density_of_states": 1.0, "harmonic_mean": 0.49}}}, "run_times": ["HSE06 relaxation and search for lower electronic states in our DFT code, 3 runs (217 atoms): 17 to 18 s each on one H100.", "HSE06 in our DFT code: both charges' relaxations, the points of both curves, and the searches for lower electronic states (217 atoms): 137 s on one H100.", "HSE06 relaxation of the perfect supercell, and band edges in the primitive cell, in our DFT code (216 atoms): 10 s on one H100.", "HSE06 electron–phonon couplings with the band edges in our DFT code (217 atoms): 80 s on one H100.", "DD-r²SCAN in our DFT code: both charges' relaxations, the points of both curves, and the searches for lower electronic states (217 atoms): 125 s on one H100.", "DD-r²SCAN relaxation of the perfect supercell, and band edges in the primitive cell, in our DFT code (216 atoms): 12 s on one H100.", "HISS in our DFT code: both charges' relaxations, the points of both curves, and the searches for lower electronic states (217 atoms): 135 s on one H100.", "HISS relaxation of the perfect supercell, and band edges in the primitive cell, in our DFT code (216 atoms): 22 s on one H100.", "r²SCAN in our DFT code: both charges' relaxations, the points of both curves, and the searches for lower electronic states (217 atoms): 445 s on 32 vCPUs (AMD EPYC 9755).", "r²SCAN relaxation of the perfect supercell, and band edges in the primitive cell, in our DFT code (216 atoms): 12 s on 32 vCPUs (AMD EPYC 9755)."]}